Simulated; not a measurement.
{"formula": "Rb4As3", "space_group": "Cmcm", "property": "magnetic ground state among collinear orders", "method": {"name": "r²SCAN+rVV10", "program": "dft", "known_error": "On insulators without a U in our tests, it told rightly whether a magnet has a net moment or is an antiferromagnet in 124 of 135, missed measured ordered moments by 0.4 μB on average, and gave an order to 9 of 22 that really have none. Its competing phases and elements may have used any of our builds. Put on one zero, their energies agreed within 0.13 meV per atom in nine of ten, but about one magnetic run in fifty ended in another state."}, "notes": ["The moments are spins alone, and a site's is that within a sphere whose radius is about 0.4 of its atom's shortest bond.", "A label such as As1 counts that element's sites, in the structure's order."], "caution": "Some of these results are doubtful; see the notes after them.", "values": {"magnetic_order": "antiferromagnetic", "kind_of_order_is_decided_in_this_method": true, "net_moment_μB_per_formula_unit": 0.0, "site_moments_μB": {"As1": [0.12, -0.12], "As2": [0.06, -0.06]}, "list_of_orders": [{"order": "the ground state's order", "energy_meV_per_magnetic_atom": -13.0}, {"order": "parallel spins", "energy_meV_per_magnetic_atom": 0}, {"order": "no moments", "energy_meV_per_magnetic_atom": 2.0}]}, "structure": {"cell": {"a": 5.354, "b": 11.934, "c": 15.765}, "sites": [["Rb", "4a", 0, 0, 0], ["Rb", "4c", 0, 0.0241, 0.25], ["Rb", "8f", 0, 0.3096, 0.1096], ["As", "4c", 0, 0.7226, 0.25], ["As", "8f", 0, 0.3835, 0.6196]], "relaxed_in": "r²SCAN+rVV10", "starting_structure": "a calculated one, made by putting other elements into a structure from the Materials Project or the Crystallography Open Database and relaxing it with the learned potential PET-OMat"}, "ground_state": {"method": "r²SCAN+rVV10", "program": "dft", "energy_above_hull_meV_per_atom": 3}, "notes_on_the_results": {"notes": ["By their coarse meshes of k-points, the list's energies can be several meV off.", "Spins are parallel out to 4.69 Å, and opposed in all of the As1–As1 pairs at 5.35 Å and in all of the As2–As2 pairs at 5.35 Å. The spins form (110) layers 1.7 to 3.2 Å apart, two up and two down.", "This is the lowest state found from seven collinear starts. The list's distances and energies, per As, are from rougher runs with fewer k-points, on the structure relaxed from parallel spins. With the full k-points, and relaxed only where that promised a gain, this state lies 12.8 meV per As below parallel spins. Relaxing this order promised next to no gain, so its structure is the one to which the parallel start relaxed. In the list, the states at 0 and +2.0 are metals.", "In r²SCAN+rVV10, a gap as narrow as this crystal's is often half the real one, or less."]}}